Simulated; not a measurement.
{"formula": "Bi2Se2ICl", "space_group": "P3m1", "property": "spin–orbit splittings at the band edges", "method": {"name": "r²SCAN with spin–orbit coupling", "program": "dft", "known_error": "In our tests on 11 semiconductors with no atom heavier than tellurium, r²SCAN's split-off energies were typically 5% under the measured ones (in Carrier and Wei, arXiv:cond-mat/0403409), while its gaps are usually too narrow, and its spin splittings have had only one test against measurement (Sakano et al., arXiv:1205.3005)."}, "notes": ["The bands, and so the gap, were made self-consistent with spin–orbit coupling, with no atom moved.", "Coordinates of k are in the reciprocal axes of the conventional cell.", "The remaining notes are on the crystal's structure and ground state.", "The ground state's two gaps alone don't show whether spin–orbit coupling has inverted the bands.", "Without spin–orbit coupling, the gap in r²SCAN+rVV10 of a compound of Pb, Bi or Po can be far wider than the real one, as it is in PbTe and Bi₂Te₃.", "With spin–orbit coupling a gap in r²SCAN+rVV10 is usually too narrow, unless the bands are inverted, so it needn't be nearer the real one than the gap without."], "caution": "Some of these results are doubtful; see the notes after them.", "values": {"r²SCAN_gap_without_the_coupling_eV": 1.29, "r²SCAN_gap_with_the_coupling_eV": 0.6, "valence_top_at": "near k = (0.08, 0, 0.08)", "conduction_bottom_at": "near k = (0.03, 0.01, 0)", "valence_spin_splitting_meV": 87, "conduction_spin_splitting_meV": 170, "conduction_spin_splitting_coefficient_α_eV_Å": 1.7}, "structure": {"cell": {"a": 4.159, "c": 12.87}, "sites": [["Bi", "1a", 0, 0, 0], ["Bi", "1b", "1/3", "2/3", 0.4663], ["Se", "1a", 0, 0, 0.3485], ["Se", "1b", "1/3", "2/3", 0.8809], ["I", "1c", "2/3", "1/3", 0.6357], ["Cl", "1c", "2/3", "1/3", 0.131]], "relaxed_in": "r²SCAN+rVV10", "starting_structure": "a calculated one from the Open Quantum Materials Database"}, "ground_state": {"method": "r²SCAN+rVV10", "program": "dft", "energy_above_hull_meV_per_atom": 19, "magnetic_order": "none"}, "notes_on_the_results": {"notes": ["In so narrow a gap the coupling may have inverted the bands, which this calculation doesn't check.", "Without the coupling, neither edge is a threefold level that lies clear of the other bands, so no split-off energy is given.", "Spins at the valence edge: the band's two branches lie 87 meV apart. The edge lies 0.151 Å⁻¹ from Γ, where time reversal makes them meet, and 124 meV higher than the band there. That is more than the splitting, so the edge has been moved by something else, and no linear coefficient describes it. Close to Γ the band's branches part by 2αk, with α of 0.86 eV Å across [0 0 1] and next to nothing along it, which doesn't count as the edge's.", "Spins at the conduction edge: the band's two branches lie 173 meV apart. The edge lies 0.056 Å⁻¹ from Γ, where time reversal makes them meet, and 51 meV lower than the band there. Near Γ they part by 2αk, with a linear coefficient α of 1.70 eV Å across [0 0 1] and next to nothing along it. The spins circle round the point at right angles to k, in Rashba's pattern. Their component along any one axis makes up at most 50% of their squared length, with each direction of k weighted by its splitting squared. Rashba's pattern makes up 100% of the spins' squared length, with the same weights."]}, "run_times": {"this_property": ["r²SCAN single point, 2 runs (6 atoms): 9 s (72 k-points) and 16 s (225 k-points) on 4 vCPUs (Intel Xeon).", "r²SCAN single point with band energies, 3 runs (6 atoms, 72 k-points): from 10 s (bands at 58 k-points) to 14 s (bands at 21 k-points) on 4 vCPUs, summing to 35 s.", "r²SCAN+SOC single point with band energies (6 atoms, 72 k-points, with a search for the band edges over many further k-points): 20 s on 16 vCPUs (Intel Xeon).", "Together these used 9.3 vCPU-minutes."]}}